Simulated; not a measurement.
{"material": "amorphous Sb₆Se₉₄", "nominal_atomic_percent": {"Sb": 6.0, "Se": 94.0}, "how_its_cells_were_made": "A learned potential (a NEP) cooled 6 melts of about 100 atoms (starting temperature 1200 K) at 0.7 K/ps, under 0.3 GPa, and another, PET-MAD, annealed them. VASP, in r²SCAN+rVV10 without spin, then relaxed each glass's atoms and volume at 0 K. The melts were cooled under a load, which was chosen to bring six trial glasses near their measured densities. So fast a quench leaves more disorder than a real glass has, and the composition may really crystallise or unmix.", "cells": 6, "density": {"method": "The volume that VASP's r²SCAN+rVV10 gave after the learned potential's quench.", "known_error": "It was about 4% under the measured density in 32 chalcogenide glasses and films.", "g_per_cm3": 4.38}, "thermal_conductivity": {"method": "Calculated by the harmonic theory of Allen and Feldman, in r²SCAN+rVV10 without spin, by our plane-wave PAW DFT code. That relaxed each cell's atoms again at its volume, to 0.003 eV/Å, and found its force constants by perturbation theory, at 300 eV and Γ. They were interpolated to 4×4×4 wavevectors, with the long-ranged forces of the Born charges. Those forces are left out in cells 1, 2, 3 and 5, where the filled and empty levels at that k-point, which may be a defect's, lie within 0.5 eV, and the levels there are smeared by 0.05 eV. A mode's diffusivity sums its couplings to the others by the heat flux, and we gave that sum's delta function a Gaussian's standard deviation of 0.33 to 0.34 meV, which is four spacings of the lower half of the modes. The modes have Bose–Einstein statistics, and the structure is frozen at every temperature. Anharmonicity, the long free paths of sound waves, any electrons' heat and a film's interfaces are left out.", "known_error": "It usually reads low, and it failed its check on changes. For about 35 chalcogenide glasses and films at room temperature, it gave a median of about 0.75 of the measured value, and 0.6 to 1.15 for eight in ten. Most bulk selenides read about 0.7, as did Ge₂Sb₂Te₅, the best-measured film, while one laboratory's films and two Te-rich glasses mostly read high. It followed the changes among bulk Ge–Ga–Se glasses, but among like tellurides it did worse than assuming none. Other temperatures are unchecked, and many such glasses soften or crystallise below 600 K.", "numerical_tests": "In tests on about ten chalcogenide cells, another k-point moved the value at 300 K by up to 4%, and the recommended 500 eV by about 1% at most. Leaving out the Born charges' forces lowered it by 2 to 6%. VASP's force constants, with our own sum, gave 7% more in one cell. Twice the atoms moved GeSe₂'s by −1 ± 3%.", "at_300_k_w_per_m_k": 0.135, "its_standard_error_over_the_cells": 0.002, "by_cell_at_300_k_w_per_m_k": {"1": 0.138, "2": 0.132, "3": 0.141, "4": 0.126, "5": 0.137, "6": 0.135}, "thermal_diffusivity_at_300_k_mm2_per_s": 0.105, "by_temperature_w_per_m_k": {"100 K": 0.125, "150 K": 0.131, "200 K": 0.133, "250 K": 0.134, "300 K": 0.135, "400 K": 0.135, "500 K": 0.136, "600 K": 0.136}}, "minimum_thermal_conductivity": {"method": "Cahill and Pohl's formula, for comparison, with the speeds of sound from Voigt's averages of VASP's r²SCAN+rVV10 elastic constants. For those a learned potential proposed how the ions follow a strain.", "known_error": "It reads high. For about 35 chalcogenides, the value at 300 K was a median 1.3 times the measured one, and 1.1 to 2.1 for eight in ten. Such cells' Young's moduli average about 14% under the measured ones, so the speeds are probably a little low.", "longitudinal_and_transverse_speeds_km_per_s": [2.04, 1.1], "at_300_k_w_per_m_k": 0.24, "at_high_temperature_w_per_m_k": 0.24}, "thermodynamics": {"method": "Our harmonic sums over the same r²SCAN+rVV10 modes of our DFT code, at constant volume.", "known_error": "They weren't checked against measurements. They leave out anharmonicity, expansion, the glass transition and the configurational entropy.", "heat_capacity_j_per_g_k": {"100 K": 0.226, "150 K": 0.262, "200 K": 0.279, "250 K": 0.288, "300 K": 0.293, "400 K": 0.299, "500 K": 0.301, "600 K": 0.303}, "vibrational_entropy_at_300_k_j_per_k_and_mole_of_atoms": 45.1, "zero_point_energy_mev_per_atom": 23.5}, "vibrations": {"method": "Our sums over the same harmonic r²SCAN+rVV10 modes and Allen–Feldman diffusivities of our DFT code, with the cells pooled. A participation ratio is 1 where all atoms share a mode's energy equally.", "known_error": "They weren't checked against measurements. In four cells of various glasses, VASP's wavenumbers agreed within about 5 cm⁻¹ (root mean square). So small a cell describes the lowest band poorly, and overstates a localised mode's participation ratio.", "columns": ["per cent of the modes", "their mean diffusivity in mm²/s", "per cent of the conductivity at 300 K", "their mean participation ratio at Γ", "per cent of the infrared intensity at Γ, by the Born charges of cells 4 and 6"], "by_wavenumber_per_cm": {"0 to 20": [4.1, 0.358, 14.4, 0.45, 0.6], "20 to 40": [12.0, 0.237, 28.1, 0.51, 2.4], "40 to 60": [13.0, 0.175, 22.6, 0.49, 4.4], "60 to 80": [11.2, 0.128, 14.2, 0.45, 6.4], "80 to 100": [9.6, 0.091, 8.5, 0.39, 8.4], "100 to 120": [8.7, 0.066, 5.5, 0.31, 9.3], "120 to 140": [6.7, 0.035, 2.3, 0.21, 6.0], "140 to 160": [1.2, 0.005, 0.1, 0.06, 4.8], "160 to 180": [1.6, 0.012, 0.2, 0.07, 7.3], "180 to 200": [2.6, 0.011, 0.3, 0.07, 18.2], "200 to 220": [5.9, 0.016, 0.8, 0.12, 9.9], "220 to 240": [6.4, 0.018, 1.0, 0.13, 8.5], "240 to 260": [8.4, 0.018, 1.3, 0.14, 6.5], "260 to 280": [7.7, 0.01, 0.7, 0.1, 6.6], "280 to 300": [0.7, 0.001, 0.0, 0.03, 0.4], "300 to 320": [0.1, 0.0, 0.0, 0.02, 0.2], "320 to 340": [0.1, 0.0, 0.0, 0.02, 0.0]}}, "run_times": ["r²SCAN+rVV10 relaxation, perturbation theory and Allen–Feldman sums in our DFT code, 4 runs (100 atoms): 953 to 1,107 s each on 16 vCPUs (AMD EPYC).", "r²SCAN+rVV10 relaxation, perturbation theory with a field and Allen–Feldman sums in our DFT code, 2 runs (100 atoms): 774 to 1,103 s each on 16 vCPUs (AMD EPYC)."]}